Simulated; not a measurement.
{"formula": "Pd3In2As", "space_group": "Cmcm", "property": "orbital make-up of the electronic states", "method": {"name": "r²SCAN, with Löwdin's projections of the states", "program": "our DFT code", "known_error": "In our tests on 61 crystals, our DFT code and VASP agreed within 0.05 eV on a centre and 1 point on a share nine times in ten, but another choice of orbitals often changes a share by 10 to 60% of itself, and typically moves a centre by 0.1 eV, or by 0.3 for an early metal's d and 0.7 for a metal's p."}, "notes": ["Our DFT code projects the states on free atoms' orbitals, made orthogonal by Löwdin's method, and our own script averages over energy, so counts and shares are approximate.", "A shell's centre is the mean energy of the middle 80% of its filled states, over all its element's atoms, and its marks are the means around their 10% and 90% points. Its count includes its share of the bonds, so a formally empty shell has one too.", "Energies are from the Fermi level, and states are counted down to −12 eV, or −17 for In 5s, In 5p, As 4s and As 4p. A shell may have gaps between its marks, so its centre is a mean and needn't be a level. Weight in a distant band can pull a mark far out, and the centre too.", "Densities of states are of both spins, and are converged to about 5%, except beside narrow peaks and in dips. Those at the Fermi level are averaged over about 0.1 eV, so beside a steep edge they take in its tail.", "The rest of the states lies in shells that aren't named, such as most elements' outer s, or in no orbital, as between the atoms. Most metals' empty p shells aren't projected on, so their neighbours' counts and shares take in part of that weight.", "These states are calculated without spin–orbit coupling, which would split In 5p."], "structure": {"cell": {"a": 11.687, "b": 6.807, "c": 5.68}, "sites": [["Pd", "4a", 0, 0, 0], ["Pd", "8e", 0.3656, 0, 0], ["In", "8g", 0.1851, 0.159, 0.25], ["As", "4c", 0, 0.702, 0.25]], "relaxed_in": "r²SCAN", "starting_structure": "a calculated one, made by putting other elements into a structure from the Materials Project or the Crystallography Open Database and relaxing it with the learned potential PET-OMat"}, "values": {"filled_shells": {"Pd 4d": {"electrons_per_atom": 9.2, "centre_eV": -3.45, "lower_mark_eV": -5.2, "upper_mark_eV": -2.1}, "In 5s": {"electrons_per_atom": 1.2, "centre_eV": -5.63, "lower_mark_eV": -7.8, "upper_mark_eV": -1.5}, "In 5p": {"electrons_per_atom": 1.8, "centre_eV": -3.3, "lower_mark_eV": -7.2, "upper_mark_eV": -0.5}, "As 4s": {"electrons_per_atom": 1.6, "centre_eV": -11.72, "lower_mark_eV": -12.5, "upper_mark_eV": -4.6}, "As 4p": {"electrons_per_atom": 3.5, "centre_eV": -4.12, "lower_mark_eV": -6.4, "upper_mark_eV": -0.7}}, "states_at_the_fermi_level_per_eV_per_atom": 0.48, "mean_states_per_eV_per_atom_in_ranges_from_the_fermi_level": {"−1.5 to 0 eV": 0.38, "−0.3 to 0 eV": 0.47, "0 to 0.3 eV": 0.42, "0 to 1.5 eV": 0.34}, "shares_at_the_fermi_level_percent": {"Pd 4d": 37, "In 5p": 31, "As 4p": 19, "In 5s": 5, "As 4s": 2, "the rest": 6}, "states_at_the_fermi_level_per_eV_per_atom_of_its_element": {"Pd 4d": 0.36, "In 5s": 0.078, "In 5p": 0.44, "As 4s": 0.043, "As 4p": 0.56}}, "ground_state": {"method": "r²SCAN", "program": "our DFT code", "energy_above_hull_meV_per_atom": 34, "magnetic_order": "none"}, "notes_on_the_results": {"notes": ["Within 1.5 eV of the Fermi level the density of states, per eV and atom and averaged over about 0.1 eV, is highest (0.48) at the Fermi level. Within 1.5 eV of the Fermi level it is lowest (0.25) at +0.90 eV.", "The remaining notes are on the crystal's structure and ground state.", "The crystal's relaxation began in space group Cmc2_1 with 12 atoms in the primitive cell, and ended within 0.03 Å of the higher symmetry of space group Cmcm."]}, "run_times": {"this_property": ["Our DFT code, r²SCAN single point with density of states (12 atoms, 6×6×6 k-mesh, 1,452-point k-mesh for the density of states): 36 s on 16 vCPUs (AMD EPYC)."]}}